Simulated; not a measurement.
{"film": "amorphous In–Ga oxide (In:Ga = 1:2)", "defect": "one H in an oxygen vacancy", "method": "Plane-wave PAW DFT in VASP 6.6.1, with the potentials In_d, Ga_d_GW, Zn, O and H, at 450 eV, in a periodic amorphous cell of about 72 metal atoms, made self-consistent at the one k-point (¼, ¼, ¼). Each run begins with a rough one in PBEsol, which in a charged cell gives a BRMIX warning, as it starts from neutral atoms. Every run is a single point at a structure that r²SCAN relaxed in our DFT code, in a cell that a learned potential had quenched. A defect's structure is a minimum from a search about one site. It needn't be the lowest there, nor its charge the stable one. The cell has one defect for about 100 O, and a uniform background cancels any charge. Its O are matched to the perfect film's by the least movement, which also names any vacant site, and a distance from the defect is from the nearest of that site and its H. r²SCAN and LAK are meta-GGAs, and HSE06 is a screened hybrid. A hyperfine coupling, as ESR or ENDOR sees it, is between the cell's one unpaired electron and a nucleus, with the atoms at rest, scalar relativity and no spin–orbit coupling. It has an isotropic (Fermi contact) part and a dipolar one, and its principal values include both. The core's polarisation is included for O, and left out for the metals. The nuclear g-factors are 5.586 for ¹H, −0.758 for ¹⁷O, 1.231 for ¹¹⁵In, 1.344 for ⁶⁹Ga and 0.350 for ⁶⁷Zn, from PySCF's table. An atom's spin is that within its own sphere, so the atoms' spins add up to less than one, and H's small sphere holds only about 37% of a neutral H atom's. The spread is the share of the atoms over which the spin lies, by the participation ratio of their spins' sizes. The pattern's standard deviation is that in field of all the ESR lines together, resolved splittings included, from the couplings of all the cell's In, Ga and H, taken as those isotopes, over all directions, at a g of 2 and in a much greater field. It isn't one line's width, and where one nucleus gives most of it, ESR may see separate lines. In, Ga and Zn count as bonded to O within 2.65, 2.35 and 2.5 Å, and to H within 2.45, 2.2 and 2.25, and H to O within 1.3.", "film's_making": "The film is modelled by 8 cubic, periodic and stoichiometric cells of 180 atoms, with no surface and no hydrogen of their own. A learned potential cooled each from a melt, at 10 K/ps from 1,900 to 700 K, at no pressure. r²SCAN relaxed the cells to zero pressure, though a cube keeps a shear stress of about 1 GPa, and aged them: it put a vacancy (neutral, and +2) or a proton at each O, or a hydride beside each metal atom, relaxed, undid that and relaxed again, and kept any form that was over 0.04 eV lower with no O–O or metal–metal bond. A wider search can still find lower ones. A sputtered or ALD film isn't made so, and its structure may differ.", "known_errors": "Such a form is almost never the stable one, and many sites have none. Of about 2,100, 99% lay over the mean of the two neighbouring charges in HSE06, and a neutral H atom by 1.7 to 3.2 eV. In eight small radicals in r²SCAN, each element's largest principal values were on average within 3% of those of PySCF with all electrons. In another, whose spin lies in a p orbital of O, r²SCAN's isotropic part there was 50% too large, and HSE06's 4%. At a Zn with spin in its d shell, the core's term that is left out can exceed the isotropic coupling. In six defects' cells in r²SCAN, four k-points moved the largest isotropic coupling by at most 3%, though in three the gap closed, so a larger cell, which wasn't tried, might not hold the electron so. LAK's and HSE06's values are at r²SCAN's structure, and would differ at their own. No second code has repeated a film.", "lab_check": "Against the largest principal values at ten nuclei, of interstitial Zn in ZnSe, H in CaF₂, muonium in MgO and the radicals ZnH, GaO and InO, HSE06's median miss was 5%, with eight within 30%, which passes our bars of 15% and three quarters. r²SCAN's was 5%, and LAK's 6%. But the only Ga and In among them, in GaO and InO, were 46 and 68% too small in HSE06, 30 and 44% in r²SCAN, and 10 and 12% in LAK. We found no measured coupling of a vacancy, or in a film.", "series": "Hyperfine couplings: single H atoms in oxygen vacancies in amorphous In–Ga oxide (In:Ga = 1:2)", "cell": {"name": "cell 3, site 99", "atoms_with_no_defect": "In24 Ga48 O108", "side_Å": 12.97, "film's_density_g/cm³": 5.82}, "charge": "0", "hydrogen_is": "H on metal", "metals_about_the_vacant_site_in_the_perfect_film": "Ga3", "atoms_within_4_Å_of_the_defect_or_described_below,_by_their_numbers_in_this_cell,_xyz_in_Å": "the vacant site: -1.79 -0.75 3.12; H 179: 0.00 0.00 0.00; Ga 30: 0.18 1.40 0.65; Ga 45: -2.24 -2.20 4.12; Ga 59: -2.32 -0.66 1.32; O 173: -0.77 -1.52 1.66; Ga 62: 0.55 -1.95 0.37; O 138: 2.23 -1.21 -0.08; O 156: -0.33 2.46 -0.76; O 136: -1.08 0.26 -2.46; In 3: 0.42 0.67 3.82; O 152: 2.05 1.66 0.80; O 78: -0.32 -2.56 -1.18; O 72: -2.56 1.01 0.70; O 89: -4.14 -0.42 4.78; O 93: -1.25 1.51 4.89; Ga 68: -3.18 1.17 4.85; O 168: -0.33 1.87 2.32; In 7: -2.24 1.55 -1.32; O 74: -3.72 -3.12 3.23; O 175: 0.64 -1.00 5.00; O 150: -1.01 -3.59 4.13; Ga 61: 2.89 -0.04 1.20; O 139: -3.78 -1.67 0.79; O 106: -3.30 2.07 3.32; O 133: -2.29 -2.11 6.03; O 172: 1.61 -0.88 -2.77; O 75: 2.01 -0.42 2.83; Ga 57: 3.09 -0.35 -1.73; In 6: 0.72 0.91 -3.52; Ga 39: 0.60 -2.41 -2.80; Ga 40: -3.80 -3.48 1.34; In 19: -0.68 -4.36 2.20; O 132: 1.10 -3.57 1.10; O 109: -2.08 -3.86 0.78; In 14: -5.13 -1.11 -0.73", "about_this_form": ["A wider search in r²SCAN has since found a lower form at this site and charge.", "This form is a separate and much higher structure, and not the next lower charge's form with one electron fewer."], "electrons": "one more than O²⁻, OH⁻, H⁻ and H₂ need", "spin's_spread": {"r²SCAN": 0.033, "LAK": 0.033, "HSE06": 0.029}, "atom_with_the_most_spin_in_its_sphere": {"r²SCAN": "Ga 45", "LAK": "Ga 45", "HSE06": "Ga 45"}, "nuclei,_which_are_any_H_and_the_atoms_with_the_most_spin_or_contact_density": [{"nucleus": "¹H of atom 179", "neighbours_(and_how_many_O_each_metal_has)": "Ga at 1.56 Å (3 O), Ga at 2.06 Å (4 O); nearest O at 2.38 and 2.54 Å", "spin_in_s,_p_and_d": {"r²SCAN": "0.003 0.000 0.000", "LAK": "0.002 0.000 0.000", "HSE06": "0.002 0.000 0.000"}, "isotropic_coupling_MHz": {"r²SCAN": 10.6, "LAK": 8.8, "HSE06": 8.3}, "principal_values_MHz": {"r²SCAN": [9.4, 10.2, 12.2], "LAK": [7.6, 8.4, 10.5], "HSE06": [7.2, 7.8, 10.0]}}, {"nucleus": "⁶⁹Ga of atom 45", "neighbours": "O at 1.86, 1.91 and 1.96 Å; nearest metal In at 3.08 Å", "from_the_defect_Å": 1.82, "in_the_perfect_film": "O at 1.84, 1.85, 1.88 and 1.92 Å; nearest metal In at 3.10 Å", "moved_from_there_Å": 0.04, "spin_in_s,_p_and_d": {"r²SCAN": "0.134 0.103 0.002", "LAK": "0.137 0.102 0.000", "HSE06": "0.138 0.104 0.004"}, "isotropic_coupling_MHz": {"r²SCAN": 2625, "LAK": 2719, "HSE06": 2678}, "principal_values_MHz": {"r²SCAN": [2561, 2561, 2752], "LAK": [2650, 2651, 2855], "HSE06": [2612, 2613, 2810]}}, {"nucleus": "¹⁷O of atom 173", "neighbours_(and_how_many_O_each_metal_has)": "Ga at 1.80 Å (3 O), Ga at 1.89 Å (4 O)", "from_the_defect_Å": 1.94, "in_the_perfect_film": "Ga at 1.88 Å (4 O), Ga at 1.91 Å (4 O), Ga at 1.95 Å (4 O)", "moved_from_there_Å": 1.45, "spin_in_s,_p_and_d": {"r²SCAN": "0.010 0.051 0.000", "LAK": "0.011 0.056 0.000", "HSE06": "0.010 0.046 0.000"}, "isotropic_coupling_MHz": {"r²SCAN": -94, "LAK": -97, "HSE06": -92}, "principal_values_MHz": {"r²SCAN": [-83, -84, -114], "LAK": [-86, -88, -118], "HSE06": [-82, -83, -112]}}, {"nucleus": "¹⁷O of atom 74", "neighbours_(and_how_many_O_each_metal_has)": "Ga at 1.84 Å (4 O), Ga at 1.93 Å (5 O), Ga at 1.96 Å (3 O)", "from_the_defect_Å": 3.06, "in_the_perfect_film": "Ga at 1.84 Å (4 O), Ga at 1.92 Å (4 O), Ga at 1.92 Å (5 O)", "moved_from_there_Å": 0.07, "spin_in_s,_p_and_d": {"r²SCAN": "0.007 0.044 0.000", "LAK": "0.007 0.046 0.000", "HSE06": "0.008 0.042 0.000"}, "isotropic_coupling_MHz": {"r²SCAN": -66.7, "LAK": -67.0, "HSE06": -68.9}, "principal_values_MHz": {"r²SCAN": [-57.8, -57.9, -84.6], "LAK": [-58.1, -58.2, -84.8], "HSE06": [-59.9, -60.0, -86.7]}}, {"nucleus": "⁶⁹Ga of atom 59", "neighbours": "O at 1.80, 1.80 and 1.85 Å; nearest metal Ga at 3.18 Å", "from_the_defect_Å": 1.88, "in_the_perfect_film": "O at 1.83, 1.85, 1.87 and 1.95 Å; nearest metal Ga at 3.04 Å", "moved_from_there_Å": 0.19, "spin_in_s,_p_and_d": {"r²SCAN": "0.015 0.021 0.009", "LAK": "0.012 0.019 0.009", "HSE06": "0.014 0.022 0.009"}, "isotropic_coupling_MHz": {"r²SCAN": 287, "LAK": 250, "HSE06": 256}, "principal_values_MHz": {"r²SCAN": [268, 270, 322], "LAK": [230, 232, 288], "HSE06": [237, 239, 291]}}, {"nucleus": "⁶⁹Ga of atom 62", "neighbours": "O at 1.86, 1.88, 1.89 and 1.89 Å; H at 2.06 Å; nearest metal Ga at 3.13 Å", "from_the_defect_Å": 2.06, "in_the_perfect_film": "O at 1.85, 1.85, 1.85 and 1.88 Å; nearest metal Ga at 3.08 Å", "moved_from_there_Å": 0.23, "spin_in_s,_p_and_d": {"r²SCAN": "0.009 0.009 0.001", "LAK": "0.009 0.009 0.001", "HSE06": "0.008 0.008 0.001"}, "isotropic_coupling_MHz": {"r²SCAN": 175, "LAK": 171, "HSE06": 153}, "principal_values_MHz": {"r²SCAN": [169, 169, 186], "LAK": [164, 164, 183], "HSE06": [147, 148, 164]}}, {"nucleus": "¹¹⁵In of atom 14", "neighbours": "O at 2.05, 2.11, 2.13, 2.25 and 2.26 Å; nearest metal Ga at 3.01 Å", "from_the_defect_Å": 5.11, "in_the_perfect_film": "O at 2.04, 2.11, 2.14, 2.25 and 2.26 Å; nearest metal Ga at 3.02 Å", "moved_from_there_Å": 0.04, "spin_in_s,_p_and_d": {"r²SCAN": "0.003 0.001 0.000", "LAK": "0.002 0.001 0.000", "HSE06": "0.002 0.001 0.000"}, "isotropic_coupling_MHz": {"r²SCAN": 81.0, "LAK": 62.3, "HSE06": 67.4}, "principal_values_MHz": {"r²SCAN": [79.6, 79.9, 83.5], "LAK": [60.9, 61.2, 64.8], "HSE06": [66.0, 66.2, 69.9]}}], "ESR_pattern's_standard_deviation_mT": {"whole": {"r²SCAN": 106.7, "LAK": 109.9, "HSE06": 108.4}, "without_the_nucleus_that_adds_most": {"r²SCAN": 19.7, "LAK": 16.5, "HSE06": 17.1}}, "run_times": ["r²SCAN single point with spin, and hyperfine couplings, in VASP (180 atoms): 2,298 s on 16 vCPUs (AMD EPYC).", "LAK single point with spin, and hyperfine couplings, in VASP (180 atoms): 2,238 s on 16 vCPUs (Intel Xeon).", "HSE06 single point with spin, and hyperfine couplings, in VASP (180 atoms): 4,897 s on 32 vCPUs (AMD EPYC)."]}